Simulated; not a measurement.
{"formula": "YMn2Al2C", "space_group": "P4/mmm", "property": "relaxed structure and formation energy", "method": {"name": "r²SCAN", "program": "dft", "known_error": "On magnetic metals in our tests, it missed measured formation enthalpies by 0.08 eV per atom and volumes by 2% on average. Its competing phases and elements may have used any of our builds. Put on one zero, their energies agreed within 0.13 meV per atom in nine of ten, but about one magnetic run in fifty ended in another state."}, "notes": ["A learned potential took the relaxation's first steps, and DFT finished it. No distortion of lower symmetry was looked for, except any that an order of spins or orbitals brings, so the crystal may be unstable against one.", "The hull is built from a list of measured and predicted phases of these elements, in the same method. Most of those were relaxed by a learned potential and then loosely by DFT, which in a few left the potential's cell as it was.", "In our tests the cohesive energies of 22 transition metals missed by 0.4 eV per atom on average, and a compound carries its elements' errors in proportion.", "The states at the Fermi level are averaged over about 0.1 eV.", "Our list of phases has no other structure of this formula, so none was compared.", "r²SCAN can give a metal moments that are too large, or that the real one lacks, and can choose the wrong order."], "values": {"formation_energy_eV_per_atom": -0.289, "energy_above_hull_meV_per_atom": 101, "cohesive_energy_eV_per_atom": 4.52, "band_gap_eV": 0.0, "states_at_fermi_level_per_eV_per_atom": 0.36, "unenhanced_sommerfeld_coefficient_mJ_per_K2_per_mol_of_atoms": 0.86, "density_g_per_cm3": 4.81, "volume_Å3_per_atom": 15.23, "magnetic_order": "antiferromagnetic", "kind_of_order_is_decided_in_this_method": true, "net_moment_μB_per_formula_unit": 0.0, "dimensions_of_bonding": 3, "is_polar": false, "nearest_neighbours_Å": {"Mn–C": 2.01, "Al–Al": 2.52, "Y–C": 2.83}, "neighbours": {"Y": "2 C at 2.83 Å (180° apart) and 8 Al at 3.11 Å", "Mn": "2 C at 2.01 Å (180° apart), 4 Al at 2.55 Å and 4 Mn at 2.84 Å", "Al": "1 Al at 2.52 Å, 4 Mn at 2.55 Å and 4 Y at 3.11 Å", "C": "4 Mn at 2.01 Å and 2 Y at 2.83 Å [CMn₄Y₂ octahedron]"}, "shortest_distances_of_other_pairs_Å": {"Y–Mn": 3.47}, "lowest_mixture_of_other_formulas": [{"formula": "MnAl", "space_group": "P4/mmm", "share_of_atoms": 0.544, "formation_energy_eV_per_atom": -0.324, "structure_is_from": "the Materials Project"}, {"formula": "Y12Mn5C15", "space_group": "P-62m", "share_of_atoms": 0.356, "formation_energy_eV_per_atom": -0.444, "structure_is_from": "the Materials Project"}, {"formula": "YAl2", "space_group": "Fd-3m", "share_of_atoms": 0.067, "formation_energy_eV_per_atom": -0.581, "structure_is_from": "the Materials Project"}, {"formula": "Y2MnAl3", "space_group": "R-3m", "share_of_atoms": 0.033, "formation_energy_eV_per_atom": -0.507, "structure_is_from": "Alexandria"}], "energy_above_that_mixture_meV_per_atom": 101}, "structure": {"cell": {"a": 4.021, "c": 5.651}, "sites": [["Y", "1a", 0, 0, 0], ["Mn", "2e", 0, 0.5, 0.5], ["Al", "2h", 0.5, 0.5, 0.2234], ["C", "1b", 0, 0, 0.5]], "relaxed_in": "r²SCAN", "before_relaxation": {"source": "a calculated one from the Alexandria database", "space_group": "P4/mmm", "cell": {"a": 3.919, "c": 5.587}, "sites": [["Y", "1a", 0, 0, 0], ["Mn", "2e", 0, 0.5, 0.5], ["Al", "2h", 0.5, 0.5, 0.2327], ["C", "1b", 0, 0, 0.5]]}}, "notes_on_the_results": {"notes": ["The formation energy is relative to hcp Y (ferromagnetic in r²SCAN, unlike the real metal; the moments lower that metal by about 40 meV per Y atom), antiferromagnetic δ-Mn (lower in r²SCAN than its usual form), fcc Al and graphite."]}, "run_times": {"relaxation_and_ground_state": ["The learned potential PET-OMat, first guess at the structure, which DFT may not use (6 atoms): 8 s on 4 vCPUs (AMD EPYC).", "r²SCAN single point, 23 runs: from 7 s (6 atoms, 490 k-points, light settings) to 25 s (12 atoms, 256 k-points, spin-polarised, light settings) on 4 vCPUs (AMD EPYC), summing to 5.7 min.", "r²SCAN single point, 9 runs (spin-polarised): from 7 s (12 atoms, 245 k-points, light settings) to 14 s (24 atoms, 128 k-points, light settings) on 16 vCPUs (AMD EPYC), summing to 98 s.", "r²SCAN relaxation, 7 runs (spin-polarised): from 9 s (6 atoms, 490 k-points, 6 steps) to 45 s (24 atoms, 175 k-points, 8 steps) on 16 vCPUs (AMD EPYC), summing to 2.3 min.", "r²SCAN relaxation (12 atoms, 256 k-points, spin-polarised, 7 steps): 49 s on 16 vCPUs (AMD EPYC).", "r²SCAN single point with band energies (12 atoms, 432 k-points, bands at 115 k-points, spin-polarised): 18 s on 16 vCPUs (AMD EPYC).", "Together these used 1.7 vCPU-hours."]}}